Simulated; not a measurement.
{"material": "Tl(0001) on ZrO₂(101) (tetragonal zirconia structure)", "family": "metal films on oxides and halides", "design": {"metal": "Tl(0001)", "substrate": "t-ZrO2(101)"}, "interface": "Tl(0001) on ZrO₂(101) (tetragonal zirconia structure)", "metal_structure": "hcp", "model": "A clean film on a clean face, at 0 K. It is strained to a common cell with at least six of its atoms to a layer, and never to a smaller one or a multiple of that, even where the two lattices match, so it usually meets the face at many different sites. The work of adhesion is the work to part them, or twice the metal's surface energy if that is less. The contact angle follows from it by the Young–Dupré equation.", "method": "r²SCAN+rVV10 with PAW at 450 eV, in the DFT code. The learned potential PET-MAD searched for the face's reconstruction and the film's placing, and DFT relaxed the lowest that it found, with the ceramic's lower half held and the film's outer layers rigid. There is no dipole correction. Each material's crystal and surface energy, and an insulator's band edges, were calculated once beforehand, and aren't among this design's timed runs.", "check_against_measurements": {"summary": "The work of adhesion was compared with published wetting, mostly read at second hand (Harding 1970, Ogino 1973, Li 1992, Gladkikh 2015, and others). Nearly all is of liquid drops, whose works were divided by 0.78, the median ratio of the liquids' measured tensions to the calculated surface energies. On 46 pairs, changes were 0.73 J/m² off, against 0.84 for predicting none, but changes of substrate alone were no better than predicting none, and Fe, Co and Ni on silica came out about 1 J/m² too low. So the least change is supported only for a change of metal. A single contact angle, fitted to all pairs, does better, at 0.60. Pairs that reacted in the laboratory were left out, though some are allowed here, such as Ti on MgO. The angle was not scored, and the height and the barrier are unchecked. Three pairs that were found later, on Y₂O₃ and BaTiO₃, were missed by 0.4 to 0.6 J/m², and leave those figures nearly as they are. Only 16 of the listed crystals were compared, so the rest are unchecked, as are films of Sb, Bi and compounds.", "properties": {"work of adhesion": {"bar": "missed, with an error in a change of 0.73 J/m² where at most 0.45 was allowed, and 73% of signs right where 80% were needed", "least_change_taken_as_resolved": "0.8 J/m²"}}, "failed": {"a work of adhesion's change between two substrates": "an error in a change of 0.68 J/m², against a bar of 0.45 and 0.60 for predicting no change"}}, "work_of_adhesion_J_per_m2": 0.47, "work_to_part_J_per_m2": 0.47, "work_to_part_before_sides_relax_J_per_m2": 0.49, "work_to_part_by_PET_MAD_J_per_m2": 0.28, "given_back_as_sides_relax_J_per_m2": {"film": 0.0, "ceramic": 0.02}, "contact_angle_degrees": 90, "metal_surface_energy_J_per_m2": 0.47, "ceramic_surface_energy_mean_of_both_faces_J_per_m2": 1.48, "first_layer_above_highest_ceramic_atom_angstrom": 2.6, "first_layer_to_nearest_ceramic_atom": {"Tl–O": {"least_angstrom": 2.74, "mean_angstrom": 3.06, "film_atoms": 13, "film_atoms_near_the_least": 8, "near_means_within_angstrom": 0.35}, "Tl–Zr": {"least_angstrom": 3.52, "mean_angstrom": 3.77, "film_atoms": 13, "film_atoms_near_the_least": 10, "near_means_within_angstrom": 0.35}}, "in_the_top_angstrom_of_a_cell_of_the_bare_face": "2 O and 2 Zr", "area_angstrom2": 136.3, "film_principal_strains": [0.005, -0.0105], "angle_as_laid_between_film_shortest_in_plane_bond_and_face_shortest_repeat_degrees": 16.3, "k_mesh": [3, 3, 1], "electron_barrier_with_HSE06_edges_eV": 1.11, "ceramic_HSE06_gap_on_its_mesh_eV": 5.71, "barrier_range_over_the_middle_atoms_eV": 0.26, "barrier_definition": "The bulk's HSE06 conduction edge, lined up on the electrostatic potential at the slab's middle atoms, less the slab's r²SCAN+rVV10 Fermi level. The range is the span of those atoms' line-ups. That span is between single sites of a thin, relaxed slab, and isn't the mean's error. In 173 test designs the innermost atoms alone moved the mean by at most about 0.25 eV.", "bulk_HSE06_and_r2SCAN_edges_seconds_on_16_CPUs": 43, "structure_relaxed_by_PET_MAD": {"cell_angstrom": [[-6.321, 10.78, 0.0], [-6.321, -10.78, 0.0], [0.0, 0.0, 30.008]], "elements": ["O", "O", "O", "O", "O", "O", "O", "O", "O", "O", "O", "O", "Zr", "Zr", "Zr", "Zr", "Zr", "Zr", "Zr", "Zr", "Zr", "Zr", "Zr", "Zr", "O", "O", "O", "O", "O", "O", "O", "O", "O", "O", "O", "O", "O", "O", "O", "O", "O", "O", "O", "O", "O", "O", "O", "O", "Zr", "Zr", "Zr", "Zr", "Zr", "Zr", "Zr", "Zr", "Zr", "Zr", "Zr", "Zr", "O", "O", "O", "O", "O", "O", "O", "O", "O", "O", "O", "O", "O", "O", "O", "O", "O", "O", "O", "O", "O", "O", "O", "O", "Zr", "Zr", "Zr", "Zr", "Zr", "Zr", "Zr", "Zr", "Zr", "Zr", "Zr", "Zr", "O", "O", "O", "O", "O", "O", "O", "O", "O", "O", "O", "O", "Tl", "Tl", "Tl", "Tl", "Tl", "Tl", "Tl", "Tl", "Tl", "Tl", "Tl", "Tl", "Tl", "Tl", "Tl", "Tl", "Tl", "Tl", "Tl", "Tl", "Tl", "Tl", "Tl", "Tl", "Tl", "Tl", "Tl", "Tl", "Tl", "Tl", "Tl", "Tl", "Tl", "Tl", "Tl", "Tl", "Tl", "Tl", "Tl", "Tl", "Tl", "Tl", "Tl", "Tl", "Tl", "Tl", "Tl", "Tl", "Tl", "Tl", "Tl", "Tl"], "positions_angstrom": [[-7.342, -5.202, 5.5], [-7.342, -1.609, 5.5], [-7.342, -8.796, 5.5], [-7.342, 1.985, 5.5], [-7.342, 5.578, 5.5], [-1.021, -1.609, 5.5], [-4.515, 3.638, 5.751], [-4.515, 7.231, 5.751], [-4.515, 0.044, 5.751], [-10.836, 0.044, 5.751], [-4.515, -7.143, 5.751], [-4.515, -3.549, 5.751], [-5.489, 5.466, 6.36], [-5.489, 9.06, 6.36], [-5.489, 1.873, 6.36], [-5.489, -8.908, 6.36], [-5.489, -5.314, 6.36], [-5.489, -1.721, 6.36], [-2.247, 3.52, 6.455], [-8.568, -3.668, 6.455], [-2.247, -0.074, 6.455], [-8.568, -0.074, 6.455], [-8.568, 3.52, 6.455], [-2.247, -3.668, 6.455], [-9.403, -5.397, 7.049], [-9.403, -1.803, 7.049], [-3.082, 1.79, 7.049], [-9.403, 1.79, 7.049], [-9.403, 5.384, 7.049], [-3.082, -1.803, 7.049], [-6.687, -7.078, 7.276], [-6.687, -3.484, 7.276], [-0.366, 0.109, 7.276], [-6.687, 0.109, 7.276], [-6.687, 3.703, 7.276], [-6.687, 7.296, 7.276], [-5.256, 5.488, 8.438], [-11.578, -1.7, 8.438], [-5.256, 1.894, 8.438], [-5.256, -8.886, 8.438], [-5.256, -5.293, 8.438], [-5.256, -1.7, 8.438], [-2.499, 3.594, 8.737], [-8.82, -3.594, 8.737], [-2.499, 0.0, 8.737], [-8.82, -0.0, 8.737], [-8.82, 3.594, 8.737], [-2.499, -3.594, 8.737], [-3.353, 5.39, 9.327], [-9.674, -1.797, 9.327], [-3.353, 1.797, 9.327], [-9.674, 1.797, 9.327], [-3.353, -5.39, 9.327], [-3.353, -1.797, 9.327], [-6.514, -7.187, 9.327], [-6.514, -3.594, 9.327], [-0.192, -0.0, 9.327], [-6.514, -0.0, 9.327], [-6.514, 3.594, 9.327], [-6.514, 7.187, 9.327], [-7.383, -5.391, 9.996], [-7.384, -1.794, 10.0], [-7.391, -8.984, 9.994], [-7.389, 1.799, 9.996], [-7.387, 5.392, 9.996], [-7.388, 8.982, 10.0], [-4.623, 3.715, 10.24], [-4.633, 7.308, 10.235], [-4.635, 0.119, 10.237], [-10.96, 0.125, 10.239], [-4.628, -7.072, 10.236], [-4.636, -3.482, 10.24], [-9.508, -5.238, 11.412], [-9.522, -1.648, 11.4], [-3.199, 1.914, 11.41], [-9.519, 1.924, 11.406], [-3.195, -5.264, 11.407], [-3.206, -1.666, 11.402], [-6.754, -7.199, 11.671], [-6.779, -3.594, 11.701], [-0.445, -0.003, 11.689], [-6.759, 0.006, 11.699], [-6.75, 3.592, 11.68], [-6.755, 7.183, 11.698], [-7.623, -5.468, 12.217], [-7.648, -1.847, 12.223], [-1.315, 1.743, 12.21], [-7.641, 1.757, 12.211], [-7.637, 5.333, 12.213], [-1.328, -1.855, 12.221], [-4.406, 3.662, 12.307], [-4.434, 7.253, 12.3], [-4.428, 0.062, 12.303], [-10.758, 0.063, 12.305], [-4.415, -7.129, 12.302], [-4.424, -3.533, 12.305], [-5.332, 5.43, 12.978], [-5.348, 9.033, 12.972], [-5.331, 1.846, 12.991], [-5.349, -8.938, 12.968], [-5.345, -5.356, 12.959], [-5.341, -1.756, 12.982], [-2.532, 3.779, 13.199], [-8.901, -3.348, 13.243], [-2.552, 0.161, 13.22], [-8.876, 0.196, 13.227], [-8.852, 3.769, 13.206], [-2.558, -3.405, 13.21], [-8.135, 13.301, 16.1], [-13.336, 5.732, 16.234], [-10.599, 15.672, 16.139], [-9.033, 10.025, 15.885], [-12.373, 9.068, 16.093], [-15.751, 8.069, 15.884], [-6.646, 7.36, 16.218], [-11.597, 12.413, 16.033], [-14.962, 11.38, 15.89], [-11.985, -0.165, 16.223], [-14.091, 14.762, 15.98], [-11.055, 3.157, 16.241], [-9.953, 6.599, 16.068], [-12.566, 1.92, 19.025], [-11.529, 5.251, 19.024], [-14.964, 4.449, 18.996], [-7.233, 9.397, 19.009], [-10.572, 8.582, 18.961], [-13.98, 7.774, 18.984], [-11.046, 17.744, 18.995], [-9.637, 11.911, 18.941], [-13.014, 11.077, 18.977], [-16.402, 10.241, 18.974], [-12.055, 14.41, 18.987], [-9.097, 2.748, 18.98], [-8.154, 6.057, 19.0], [-8.108, 13.195, 21.749], [-13.457, 5.732, 21.749], [-10.539, 15.683, 21.749], [-9.081, 9.878, 21.749], [-12.484, 9.049, 21.749], [-15.888, 8.22, 21.749], [-6.65, 7.39, 21.749], [-11.512, 12.366, 21.749], [-14.916, 11.537, 21.749], [-11.998, -0.073, 21.749], [-13.943, 14.854, 21.749], [-11.026, 3.244, 21.749], [-10.053, 6.561, 21.749], [-12.484, 1.862, 24.508], [-11.512, 5.179, 24.508], [-14.916, 4.35, 24.508], [-7.136, 9.325, 24.508], [-10.539, 8.496, 24.508], [-13.943, 7.667, 24.508], [-11.026, 17.618, 24.508], [-9.567, 11.813, 24.508], [-12.971, 10.984, 24.508], [-16.374, 10.155, 24.508], [-11.998, 14.301, 24.508], [-9.081, 2.691, 24.508], [-8.108, 6.008, 24.508]]}, "structure_relaxed_by_DFT": {"cell_angstrom": [[-6.321, 10.78, 0.0], [-6.321, -10.78, 0.0], [0.0, 0.0, 30.008]], "elements": ["O", "O", "O", "O", "O", "O", "O", "O", "O", "O", "O", "O", "Zr", "Zr", "Zr", "Zr", "Zr", "Zr", "Zr", "Zr", "Zr", "Zr", "Zr", "Zr", "O", "O", "O", "O", "O", "O", "O", "O", "O", "O", "O", "O", "O", "O", "O", "O", "O", "O", "O", "O", "O", "O", "O", "O", "Zr", "Zr", "Zr", "Zr", "Zr", "Zr", "Zr", "Zr", "Zr", "Zr", "Zr", "Zr", "O", "O", "O", "O", "O", "O", "O", "O", "O", "O", "O", "O", "O", "O", "O", "O", "O", "O", "O", "O", "O", "O", "O", "O", "Zr", "Zr", "Zr", "Zr", "Zr", "Zr", "Zr", "Zr", "Zr", "Zr", "Zr", "Zr", "O", "O", "O", "O", "O", "O", "O", "O", "O", "O", "O", "O", "Tl", "Tl", "Tl", "Tl", "Tl", "Tl", "Tl", "Tl", "Tl", "Tl", "Tl", "Tl", "Tl", "Tl", "Tl", "Tl", "Tl", "Tl", "Tl", "Tl", "Tl", "Tl", "Tl", "Tl", "Tl", "Tl", "Tl", "Tl", "Tl", "Tl", "Tl", "Tl", "Tl", "Tl", "Tl", "Tl", "Tl", "Tl", "Tl", "Tl", "Tl", "Tl", "Tl", "Tl", "Tl", "Tl", "Tl", "Tl", "Tl", "Tl", "Tl", "Tl"], "positions_angstrom": [[-7.342, -5.202, 5.5], [-7.342, -1.609, 5.5], [-7.342, -8.796, 5.5], [-7.342, 1.985, 5.5], [-7.342, 5.578, 5.5], [-1.021, -1.609, 5.5], [-4.515, 3.638, 5.751], [-4.515, 7.231, 5.751], [-4.515, 0.044, 5.751], [-10.836, 0.044, 5.751], [-4.515, -7.143, 5.751], [-4.515, -3.549, 5.751], [-5.489, 5.466, 6.36], [-5.489, 9.06, 6.36], [-5.489, 1.873, 6.36], [-5.489, -8.908, 6.36], [-5.489, -5.314, 6.36], [-5.489, -1.721, 6.36], [-2.247, 3.52, 6.455], [-8.568, -3.668, 6.455], [-2.247, -0.074, 6.455], [-8.568, -0.074, 6.455], [-8.568, 3.52, 6.455], [-2.247, -3.668, 6.455], [-9.403, -5.397, 7.049], [-9.403, -1.803, 7.049], [-3.082, 1.79, 7.049], [-9.403, 1.79, 7.049], [-9.403, 5.384, 7.049], [-3.082, -1.803, 7.049], [-6.687, -7.078, 7.276], [-6.687, -3.484, 7.276], [-0.366, 0.109, 7.276], [-6.687, 0.109, 7.276], [-6.687, 3.703, 7.276], [-6.687, 7.296, 7.276], [-5.256, 5.488, 8.438], [-11.578, -1.7, 8.438], [-5.256, 1.894, 8.438], [-5.256, -8.886, 8.438], [-5.256, -5.293, 8.438], [-5.256, -1.7, 8.438], [-2.499, 3.594, 8.737], [-8.82, -3.594, 8.737], [-2.499, 0.0, 8.737], [-8.82, 0.0, 8.737], [-8.82, 3.594, 8.737], [-2.499, -3.594, 8.737], [-3.353, 5.39, 9.327], [-9.674, -1.797, 9.327], [-3.353, 1.797, 9.327], [-9.674, 1.797, 9.327], [-3.353, -5.39, 9.327], [-3.353, -1.797, 9.327], [-6.514, -7.187, 9.327], [-6.514, -3.594, 9.327], [-0.192, 0.0, 9.327], [-6.514, 0.0, 9.327], [-6.514, 3.594, 9.327], [-6.514, 7.187, 9.327], [-7.39, -5.385, 9.932], [-7.397, -1.79, 9.938], [-7.396, -8.977, 9.932], [-7.394, 1.804, 9.938], [-7.395, 5.397, 9.935], [-7.397, 8.988, 9.94], [-4.615, 3.681, 10.208], [-4.623, 7.273, 10.202], [-4.619, 0.086, 10.203], [-10.946, 0.09, 10.207], [-4.621, -7.106, 10.212], [-4.627, -3.51, 10.213], [-9.503, -5.281, 11.388], [-9.523, -1.703, 11.371], [-3.188, 1.876, 11.388], [-9.508, 1.875, 11.382], [-3.186, -5.306, 11.378], [-3.194, -1.71, 11.376], [-6.795, -7.188, 11.637], [-6.81, -3.589, 11.651], [-0.471, 0.004, 11.621], [-6.78, 0.006, 11.625], [-6.783, 3.602, 11.622], [-6.779, 7.19, 11.625], [-7.629, -5.443, 12.255], [-7.655, -1.827, 12.229], [-1.308, 1.752, 12.234], [-7.626, 1.768, 12.21], [-7.635, 5.363, 12.22], [-1.316, -1.834, 12.216], [-4.411, 3.65, 12.279], [-4.424, 7.24, 12.274], [-4.412, 0.044, 12.271], [-10.737, 0.046, 12.28], [-4.407, -7.145, 12.288], [-4.412, -3.551, 12.283], [-5.355, 5.427, 12.885], [-5.369, 9.023, 12.878], [-5.36, 1.835, 12.88], [-5.357, -8.956, 12.876], [-5.343, -5.362, 12.867], [-5.343, -1.76, 12.882], [-2.566, 3.734, 13.156], [-8.911, -3.401, 13.181], [-2.548, 0.098, 13.152], [-8.863, 0.105, 13.144], [-8.862, 3.71, 13.144], [-2.541, -3.474, 13.141], [-8.115, 13.266, 15.733], [-13.41, 5.753, 15.711], [-10.542, 15.692, 15.826], [-9.082, 9.945, 15.766], [-12.445, 9.054, 15.718], [-15.856, 8.203, 15.77], [-6.679, 7.37, 15.732], [-11.527, 12.387, 15.83], [-14.917, 11.516, 15.8], [-12.006, -0.07, 15.789], [-14.011, 14.813, 15.704], [-11.046, 3.236, 15.882], [-10.05, 6.581, 15.84], [-12.481, 1.894, 18.539], [-11.576, 5.235, 18.534], [-14.912, 4.364, 18.499], [-7.123, 9.361, 18.506], [-10.587, 8.567, 18.536], [-13.956, 7.672, 18.502], [-11.068, 17.634, 18.538], [-9.55, 11.866, 18.535], [-12.981, 11.004, 18.55], [-16.375, 10.2, 18.54], [-12.041, 14.324, 18.538], [-9.088, 2.763, 18.535], [-8.145, 6.066, 18.512], [-8.112, 13.204, 21.184], [-13.46, 5.74, 21.184], [-10.543, 15.692, 21.184], [-9.084, 9.887, 21.184], [-12.488, 9.057, 21.184], [-15.891, 8.228, 21.184], [-6.653, 7.399, 21.184], [-11.515, 12.374, 21.184], [-14.919, 11.545, 21.184], [-12.002, -0.065, 21.184], [-13.946, 14.862, 21.184], [-11.029, 3.252, 21.184], [-10.056, 6.57, 21.184], [-12.488, 1.87, 23.943], [-11.515, 5.187, 23.943], [-14.919, 4.358, 23.943], [-7.139, 9.334, 23.943], [-10.543, 8.504, 23.943], [-13.946, 7.675, 23.943], [-11.029, 17.626, 23.943], [-9.57, 11.822, 23.943], [-12.974, 10.992, 23.943], [-16.378, 10.163, 23.943], [-12.002, 14.309, 23.943], [-9.084, 2.7, 23.943], [-8.112, 6.017, 23.943]]}, "run_times": ["search of a film's placings with PET-MAD (160 atoms): 129 s on 16 vCPUs (AMD EPYC).", "r²SCAN+rVV10 relaxation of a slab, 5 runs (52 to 160 atoms): 53 to 994 s each on 16 vCPUs (AMD EPYC, Intel Xeon).", "r²SCAN+rVV10 levels of a slab (160 atoms): 180 s on 16 vCPUs (AMD EPYC)."]}